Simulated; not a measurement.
{"series": "Selective deposition: each precursor, with no inhibitor, on two surfaces. The first is bare Mo(110), and the second is amorphous TiO₂ with 4.1 OH per nm²", "what_changes": "the precursor", "about": "These values are gathered from the members' own records, and the series may have further members that aren't given here. A pair of members is compared in the methods that have both. The methods disagree on it if two put it in opposite orders, each by more than any stated margin, and it's otherwise too close to tell if one is within that margin. Signs are counted likewise. A percentage is null where the mean size is within the margin. Agreement between methods doesn't show that they're right.", "quantities": [{"quantity": "log₁₀ of the precursor's uptake on the first surface over that on the second, at 250 °C", "methods_and_checks": ["Plane-wave PAW DFT, on periodic slabs. Learned potentials quenched any glass and proposed the poses and paths, and r²SCAN+rVV10 refined the lowest, so it gives the structures, bond lengths and charges. The other functionals' energies are single points on those structures, with hybrids only where the slab has a gap. A lower pose or path may exist, and only a few sorts of first reaction were searched. Rates are by transition-state theory, with the precursor at 10 Pa, and some vibrations only estimated. They can't exceed the collisions, so methods that reach that limit agree whatever their barriers. The precursor's uptake is how often an empty site gains it for at least a second. Where the bound molecule stays that long, every collision is assumed to count, less any that a calculated saddle before that state turns back. Otherwise it's the collisions times the chance of its likeliest reaction that leaves its central atom there. It has a range where a product can fall back or carry that atom off, or where the whole molecule, if it ignored its neighbours, would fill most sites but leaves within a second, as the further step that uses that state up takes a second or no time. Where r²SCAN+rVV10 has a by-product leave within that second, its calculated exit is the further step, and gives no range. A method that gives a member such a range has no value for it, so the tallies leave it out, and can overstate the agreement. An H that splits off on a metal is assumed not to return. rev-vdW-DF2 and optB88-vdW are close kin, so their agreement shows little. A star marks what is bound to the surface, and ·H a molecule or ligand that has taken up a hydrogen. This method's transition states missed our check against measurements: r²SCAN+rVV10 put 18 of 19, mostly of small molecules on silicon and metals, lower against the gas than experiments do, and was off by 0.38 eV on average (76% of their mean size, or 3.7 decades in a rate at 250 °C), and rev-vdW-DF2 by 0.30 eV (59%). A second check judged r²SCAN+rVV10's mean errors by pass marks that we fixed beforehand. Its measurements are mostly of small molecules, and its desorptions mostly of weakly bound ones, near 200 K. The 55 free-energy barriers to desorption from metals were 22% off, mostly too high, which passes, but is no better than guessing one value for all (rev-vdW-DF2 was 30% off, mostly too low, and misses). Without Au and Ag r²SCAN+rVV10's error is 32%, which would miss. The 31 on bare oxides and graphite were 18% off, which passes (rev-vdW-DF2 was 29% off, and misses). The 20 prefactors of desorption were 1.5 decades off, mostly too high, which only just passes, but is no better than guessing one value for all. The 16 free-energy barriers to a first reaction on metals were 26% off, mostly too low, which misses (rev-vdW-DF2 was 26% off, mostly too low, and misses). The 14 free-energy barriers to a layer's decomposition on metals were 51% off, mostly too high, which misses, and is no better than guessing one value for all (rev-vdW-DF2 was 50% off, and misses). The worst was four times too high, in a perfect layer that left its fragments no free site, and 3 more layers gave no value. The 10 chances that a precursor reacts at a collision were 4.2 decades off, too high in 8, which misses, and is no better than guessing one value for all (rev-vdW-DF2 was 4.0 decades off, too high in 8, and misses). About half of those references are our estimates from the dose that saturates a face, whereas the calculation is for its best site. The 12 chances that H₂ or CH₄ reacts at a collision with a metal were 1.6 decades off, too high in 12, which passes (rev-vdW-DF2 was 1.0 decades off, too high in 10, and passes). The 43 full layers' densities were 27% off, which misses. On metals the outcome was right for 42 of 43 molecules that react on heating, and 18 of 27 that leave whole, which misses. Another 5 of its slowest cases hadn't ended. No rate was checked for a precursor of Mo, Ru or Hf, on a native oxide, or for any precursor on a layer. Such calculations failed our test of whether they predict a measured selectivity. A kinetic rule, which we fixed beforehand, turned their energies into a call of growth on one surface, on the other, or with no selectivity. It was right for 22 of 50 published cases (44%), where always saying “no selectivity” is right for 25. Of the 25 selective cases it got 6 and had 3 backwards, and it called 9 of the other 25 selective. Where all the functionals agreed it was right for 19 of 38. On 24 further cases it got 11, as does that same guess. This tests the slabs, the energies and that rule together, and says nothing of any one energy's accuracy. The simpler comparisons of rates that are given here weren't tested themselves, and neither they nor the methods' agreement should be read as a forecast of whether or where a film grows. Each surface is one small, ideal patch, which is taken to stay as it is. A rate is that of the most reactive site that was found, however scarce, so a face with few such sites can seem as reactive as one with many. Steps, grain boundaries, dirt, later reactions, the precursor's decomposition in the gas and the growth of nuclei are left out, so a ratio of first steps' rates isn't a film's selectivity."], "members": [{"member": "Mo(CO)₆ [hexacarbonylmolybdenum]", "note": "By r²SCAN+rVV10, on Mo(110) the precursor binds by 5.4 eV and stays, and is assumed to be taken up at every collision, which is an upper limit, as any barrier on its way in is left out. On Mo(110) its bound state already has a bond far longer than in the gas, and so is partly reacted. On TiO₂ the precursor is taken up by reacting (Mo(CO)₆ → Mo(CO)₅* + CO), at about 10^-6 s⁻¹. Its calculated uptake is at least tenfold faster on Mo(110) by all 3 methods. Its binding on Mo(110) has these doubts. The bound molecule has a bond far longer than in the gas (Mo–C, by 22%), so it's only loosely called whole.", "r²SCAN+rVV10": 10.5, "rev-vdW-DF2": 12.4, "optB88-vdW": 9.8}, {"member": "Mo(MeCp)(CO)₂(NO) [dicarbonyl(methylcyclopentadienyl)(nitrosyl)molybdenum]", "note": "By r²SCAN+rVV10, on Mo(110) the precursor binds by 6.8 eV and stays, and is assumed to be taken up at every collision, which is an upper limit, as any barrier on its way in is left out. On Mo(110) its bound state already has a bond far longer than in the gas, and so is partly reacted. On TiO₂ the precursor is taken up by reacting (O–H* + Mo(MeCp)(CO)₂(NO) → O–Mo(CO)₂(NO)* + MeCpH), at about 10^-3 s⁻¹. Its calculated uptake is at least tenfold faster on Mo(110) by all 3 methods. Its binding on Mo(110) has these doubts. The bound molecule has a bond far longer than in the gas (N–O, by 24%), so it's only loosely called whole. Its binding on TiO₂ has these doubts. D3's coefficients for Mo switch near these structures, by a step of about 0.08 eV for each such atom, so HSE06-D3(BJ)'s values are less sure.", "r²SCAN+rVV10": 7.0, "rev-vdW-DF2": 7.7, "optB88-vdW": 5.3}, {"member": "Mo(NMe₂)₄ [tetrakis(dimethylamido)molybdenum]", "note": "By r²SCAN+rVV10, on Mo(110) the precursor binds by 4.3 eV and stays, and is assumed to be taken up at every collision, which is an upper limit, as any barrier on its way in is left out. On Mo(110) its bound state already has a bond far longer than in the gas, and so is partly reacted. On TiO₂ the precursor binds by 2.6 eV and stays, and is assumed to be taken up at every collision, which is an upper limit, as any barrier on its way in is left out. Its calculated uptake is within tenfold on the two by all 3 methods. It's over 1 s⁻¹ on both by all 3 methods. Its binding on Mo(110) has these doubts. The bound molecule has a bond far longer than in the gas (Mo–N, by 21%), so it's only loosely called whole. Its binding on TiO₂ has these doubts. In r²SCAN+rVV10 both the bound molecule and the face have gained spin, so an electron has probably moved between them, and the binding includes that.", "r²SCAN+rVV10": 0.0, "rev-vdW-DF2": 0.0, "optB88-vdW": 0.0}, {"member": "Mo(NtBu)₂(NMe₂)₂ [bis(tert-butylimido)bis(dimethylamido)molybdenum]", "note": "By r²SCAN+rVV10, on Mo(110) the precursor binds by 5.3 eV and stays, and is assumed to be taken up at every collision, which is an upper limit, as any barrier on its way in is left out. On TiO₂ the precursor is taken up by reacting (O–H* + Mo(NtBu)₂(NMe₂)₂ → O–Mo(NtBu)₂(NMe₂)* + HNMe₂), at about 10^4 s⁻¹. Its calculated uptake is within tenfold on the two by all 3 methods. It's over 1 s⁻¹ on both by all 3 methods. Its binding on TiO₂ has these doubts. D3's coefficients for Mo switch near these structures, by a step of about 0.13 eV for each such atom, so HSE06-D3(BJ)'s values are less sure. Its reaction on TiO₂ has these doubts. Another proposed path, which might be lower, came to nothing in DFT.", "r²SCAN+rVV10": 0.0, "rev-vdW-DF2": 0.7, "optB88-vdW": 0.0}, {"member": "Mo(cht)(CO)₃ [tricarbonyl(cycloheptatriene)molybdenum]", "note": "By r²SCAN+rVV10, on Mo(110) the precursor binds by 5.9 eV and stays, and is assumed to be taken up at every collision, which is an upper limit, as any barrier on its way in is left out. On Mo(110) its bound state already has a bond far longer than in the gas, and so is partly reacted. On TiO₂ the precursor is taken up by reacting (O–H* + Mo(cht)(CO)₃ → O–Mo(CO)₃(cht·H)*), at about 10^-7 s⁻¹, or at about 10^1 s⁻¹ if that product, which can fall back, is used up at once. Its calculated uptake is at least tenfold faster on Mo(110) by all 3 methods. Its binding on Mo(110) has these doubts. The bound molecule has a bond far longer than in the gas (Mo–C, by 48%), so it's only loosely called whole. Its binding, and the barriers that count from it, are those of a molecule that has already opened or partly come apart. Its binding on TiO₂ has these doubts. The loss of its triene wasn't among the sorts that were searched, and might be faster than any that is given."}, {"member": "MoCl₅ [molybdenum pentachloride]", "note": "By r²SCAN+rVV10, on Mo(110) the precursor binds by 6.8 eV and stays, and is assumed to be taken up at every collision, which is an upper limit, as any barrier on its way in is left out. On TiO₂ the precursor is taken up by reacting (O–H* + MoCl₅ → O–MoCl₄* + HCl), at about 10^4 s⁻¹. Its calculated uptake is within tenfold on the two by all 3 methods. It's over 1 s⁻¹ on both by all 3 methods. Its binding on Mo(110) has these doubts. The search for poses also met a reacted state (MoCl₅ → MoCl₃* + Cl* + Cl*) at about -7.7 eV in r²SCAN+rVV10, below the bound molecule and every product on the surface that is given. No path to it is given, so the molecule may be held more firmly than these values and rates suggest. Its binding on TiO₂ has these doubts. One of the face's protons moved to, or well towards, another atom under the bound molecule. The binding includes that, and no barrier to it was searched for. D3's coefficients for Mo switch near these structures, by a step of about 0.08 eV for each such atom, so HSE06-D3(BJ)'s values are less sure.", "r²SCAN+rVV10": 0.0, "rev-vdW-DF2": 0.3, "optB88-vdW": 0.0}, {"member": "MoCp₂H₂ [bis(cyclopentadienyl)dihydridomolybdenum]", "note": "By r²SCAN+rVV10, on Mo(110) the precursor binds by 3.6 eV and stays, and is assumed to be taken up at every collision, which is an upper limit, as any barrier on its way in is left out. On Mo(110) its bound state already has a bond far longer than in the gas, and so is partly reacted. On TiO₂ the precursor is taken up by reacting (O–H* + MoCp₂H₂ → O–MoH(C₅H₅)₂* + H₂), at about 10^-1 s⁻¹. Its calculated uptake is at least tenfold faster on Mo(110) by r²SCAN+rVV10 and rev-vdW-DF2, but left undecided between the two by optB88-vdW. It's over 1 s⁻¹ on both by optB88-vdW. Its binding on Mo(110) has these doubts. The bound molecule has a bond far longer than in the gas (Mo–C, by 85%), so it's only loosely called whole. Its binding, and the barriers that count from it, are those of a molecule that has already opened or partly come apart.", "r²SCAN+rVV10": 5.1, "rev-vdW-DF2": 5.7}, {"member": "MoF₆ [molybdenum hexafluoride]", "note": "By r²SCAN+rVV10, on Mo(110) the precursor binds by 3.4 eV and stays, and is assumed to be taken up at every collision, which is an upper limit, as any barrier on its way in is left out. On TiO₂ the precursor is taken up by reacting (O–H* + MoF₆ → O–MoF₅* + HF, with that O pulled off the face in the product's settled form), at about 10^3 s⁻¹. On TiO₂ part of that reaction's way has no calculated top, so the rate may be too high. Its calculated uptake is at least tenfold faster on Mo(110) by all 3 methods. It's over 1 s⁻¹ on both by r²SCAN+rVV10 and optB88-vdW. Its reaction on TiO₂ has these doubts. Its top has no imaginary vibration among the atoms that were moved, so it's very flat, or needs more of the face to move.", "r²SCAN+rVV10": 1.1}, {"member": "MoOCl₄ [tetrachlorooxomolybdenum]", "note": "By r²SCAN+rVV10, on Mo(110) the precursor is taken up by reacting (MoOCl₄ → MoOCl₃* + Cl*), at about 10^4 s⁻¹. On Mo(110) DFT didn't search for a barrier on the way to that path's start, so the rate may be too high. On TiO₂ the precursor is taken up by reacting (O–H* + MoOCl₄ → O–MoOCl₃* + HCl), at about 10^4 s⁻¹. Its calculated uptake is within tenfold on the two by all 3 methods. It's over 1 s⁻¹ on both by all 3 methods. Its binding on Mo(110) has these doubts. No bound state of the whole molecule was found. The search for poses also met a reacted state (MoOCl₄ → MoOCl* + Cl* + Cl* + Cl*) at about -8.4 eV in r²SCAN+rVV10, below the bound molecule and every product on the surface that is given. No path to it is given, so the molecule may be held more firmly than these values and rates suggest. Its reaction on Mo(110) has these doubts. Its binding on TiO₂ has these doubts. D3's coefficients for Mo switch near these structures, by a step of about 0.08 eV for each such atom, so HSE06-D3(BJ)'s values are less sure. Its reaction on TiO₂ has these doubts. A path with a saddle 0.31 eV lower was passed over, for its poorer product or its other stages.", "r²SCAN+rVV10": 0.0, "rev-vdW-DF2": 0.9, "optB88-vdW": 0.1}, {"member": "MoOF₄ [tetrafluorooxomolybdenum]", "note": "By r²SCAN+rVV10, on Mo(110) the precursor is taken up by reacting (MoOF₄ → MoOF₃* + F*), at about 10^4 s⁻¹. On Mo(110) DFT didn't search for a barrier on the way to that path's start, so the rate may be too high. On TiO₂ the precursor is taken up by reacting (O–H* + MoOF₄ → O–MoOF₃* + HF, with that O pulled off the face in the product's settled form), at about 10^4 s⁻¹. Its calculated uptake is within tenfold on the two by all 3 methods. It's over 1 s⁻¹ on both by all 3 methods. Its binding on Mo(110) has these doubts. No bound state of the whole molecule was found, as the poses that DFT relaxed reacted. Its reaction on Mo(110) has these doubts. Its reaction energy is that of a lower form of the product, to which no way was calculated.", "r²SCAN+rVV10": 0.0, "rev-vdW-DF2": 0.5, "optB88-vdW": 0.1}, {"member": "MoO₂(acac)₂ [bis(acetylacetonato)dioxomolybdenum]", "note": "By r²SCAN+rVV10, on Mo(110) the precursor binds by 6.3 eV and stays, and is assumed to be taken up at every collision, which is an upper limit, as any barrier on its way in is left out. On Mo(110) its bound state already has a bond far longer than in the gas, and so is partly reacted. On TiO₂ the precursor is taken up by reacting (O–H* + MoO₂(acac)₂ → O–MoO₂(acac)* + Hacac), at about 10^4 s⁻¹. Its calculated uptake is within tenfold on the two by r²SCAN+rVV10 and optB88-vdW, but at least tenfold faster on Mo(110) by rev-vdW-DF2. It's over 1 s⁻¹ on both by all 3 methods. Its binding on Mo(110) has these doubts. The bound molecule has a bond far longer than in the gas (Mo–O, by 22%), so it's only loosely called whole. One of its paths starts from a minimum at about -6.7 eV in r²SCAN+rVV10, which lies below the bound molecule but wasn't counted as whole. A molecule that settles there is held more firmly, and may face higher barriers, than is given. Its binding on TiO₂ has these doubts. The lowest pose, at -1.94 eV in r²SCAN+rVV10, has one of the molecule's own bonds open. It isn't taken as the bound molecule, as a reaction's path opens such a bond on its way. That can be easy, and a molecule that settles in that pose is held more firmly, and may face higher barriers, than is given. D3's coefficients for Mo switch near these structures, by a step of about 0.13 eV for each such atom, so HSE06-D3(BJ)'s values are less sure. Its reaction on TiO₂ has these doubts. Another proposed path, which might be lower, came to nothing in DFT. Its saddle is very loose, or another motion's.", "r²SCAN+rVV10": 0.2, "rev-vdW-DF2": 1.9, "optB88-vdW": 0.0}, {"member": "MoO₂Br₂ [dibromodioxomolybdenum]", "note": "By r²SCAN+rVV10, on Mo(110) the precursor binds by 5.7 eV and stays, and is assumed to be taken up at every collision, which is an upper limit, as any barrier on its way in is left out. On Mo(110) its bound state already has a bond far longer than in the gas, and so is partly reacted. On TiO₂ the precursor is taken up by reacting (O–H* + MoO₂Br₂ → O–MoO₂Br* + HBr), at about 10^4 s⁻¹. On TiO₂ part of that reaction's way has no calculated top, so the rate may be too high. Its calculated uptake is within tenfold on the two by all 3 methods. It's over 1 s⁻¹ on both by all 3 methods. Its binding on Mo(110) has these doubts. The bound molecule has a bond far longer than in the gas (Mo–O, by 23%), so it's only loosely called whole. Its binding on TiO₂ has these doubts. D3's coefficients for Mo switch near these structures, by a step of about 0.09 eV for each such atom, so HSE06-D3(BJ)'s values are less sure. Its reaction on TiO₂ has these doubts. One of its bonds parts where no saddle was located, so its saddle is that of another stage. A path with a saddle 0.14 eV lower was passed over, for its poorer product or its other stages.", "r²SCAN+rVV10": 0.0, "rev-vdW-DF2": 0.2, "optB88-vdW": 0.0}, {"member": "MoO₂Cl₂ [dichlorodioxomolybdenum]", "note": "By r²SCAN+rVV10, on Mo(110) the precursor binds by 5.1 eV and stays, and is assumed to be taken up at every collision, which is an upper limit, as any barrier on its way in is left out. On Mo(110) its bound state already has a bond far longer than in the gas, and so is partly reacted. On TiO₂ the precursor is taken up by reacting (O–H* + MoO₂Cl₂ → O–MoO₂Cl* + HCl), at about 10^4 s⁻¹. On TiO₂ part of that reaction's way has no calculated top, so the rate may be too high. Its calculated uptake is within tenfold on the two by all 3 methods. It's over 1 s⁻¹ on both by all 3 methods. Its binding on Mo(110) has these doubts. The bound molecule has a bond far longer than in the gas (Mo–Cl, by 27%), so it's only loosely called whole. The single point of the bound molecule has a force of 0.18 eV/Å, where the run that made its structure had 0.02. That run had no spin, and the single point has moments. Its binding on TiO₂ has these doubts. D3's coefficients for Mo switch near these structures, by a step of about 0.09 eV for each such atom, so HSE06-D3(BJ)'s values are less sure. Its reaction on TiO₂ has these doubts. One of its bonds parts where no saddle was located, so its saddle is that of another stage.", "r²SCAN+rVV10": 0.0, "rev-vdW-DF2": 0.0, "optB88-vdW": 0.0}, {"member": "TiCl₄ [titanium tetrachloride]", "note": "By r²SCAN+rVV10, on Mo(110) the precursor binds by 4.0 eV and stays, and is assumed to be taken up at every collision, which is an upper limit, as any barrier on its way in is left out. On Mo(110) its bound state already has a bond far longer than in the gas, and so is partly reacted. On TiO₂ the precursor is taken up by reacting (O–H* + TiCl₄ → O–TiCl₃* + HCl), at about 10^4 s⁻¹. On TiO₂ part of that reaction's way has no calculated top, so the rate may be too high. Its calculated uptake is within tenfold on the two by all 3 methods. It's over 1 s⁻¹ on both by all 3 methods. Its binding on Mo(110) has these doubts. The bound molecule has a bond far longer than in the gas (Ti–Cl, by 23%), so it's only loosely called whole. Its binding on TiO₂ has these doubts. The bound molecule has a bond far longer than in the gas (Ti–Cl, by 22%), so it's only loosely called whole. Its reaction on TiO₂ has these doubts. One of its bonds parts where no saddle was located, so its saddle is that of another stage.", "r²SCAN+rVV10": 0.0, "rev-vdW-DF2": 0.0, "optB88-vdW": 0.0}]}, {"quantity": "the precursor's binding energy on the first clean surface less that on the second, in eV, which is negative where the first binds it more strongly"}]}